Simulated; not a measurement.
{"formula": "TiSnS3", "space_group": "P2_1/m", "property": "Bader charges", "method": {"name": "r²SCAN+rVV10, with Bader's analysis of the density", "program": "our DFT code", "known_error": "In our tests on over 100 crystals, our DFT code's and VASP's mean charges of an element differed by 0.01 e in the median, and by about 0.3 e at most, in perchlorates, where our DFT code's match a calculation with all the electrons."}, "notes": ["Sites are numbered by element in the order of the structure's list, and are given only where an element's atoms differ by 0.05 e or more.", "A Bader charge is not an oxidation state: in a salt it's usually smaller, and in an alloy it also counts how the atoms share the space.", "Our own script averages the atoms' charges, and gives any maximum of the density on a bond between two like atoms of a non-metal or metalloid to those atoms.", "Electrons between the atoms, as in an electride, count as an atom's unless the density has a maximum there.", "The values leave out spin–orbit coupling."], "caution": "The crystal's structure or ground state is in some doubt; see the notes after the results.", "values": {"mean_charges_e": {"Ti": 1.82, "Sn": 1.17, "S": -1.0}, "charges_of_unlike_sites_e": {"S1": -0.94, "S2": -0.92, "S3": -1.13}, "mean_basin_volumes_Å3": {"Ti": 9.2, "Sn": 20.2, "S": 25.9}}, "structure": {"cell": {"a": 6.897, "b": 3.567, "c": 8.724, "beta": 92.36}, "sites": [["Ti", "2e", 0.0659, 0.25, 0.1779], ["Sn", "2e", 0.4469, 0.25, 0.7931], ["S", "2e", 0.0768, 0.25, 0.6799], ["S", "2e", 0.3577, 0.25, 0.3448], ["S", "2e", 0.7889, 0.25, 0.9862]], "relaxed_in": "r²SCAN+rVV10", "starting_structure": "a calculated one from the Alexandria database"}, "ground_state": {"method": "r²SCAN+rVV10", "program": "our DFT code", "energy_above_hull_meV_per_atom": 85, "magnetic_order": "none"}, "notes_on_the_results": {"notes": ["The remaining notes are on the crystal's structure and ground state.", "Another structure of this formula, one built by analogy with a form of HfSnS₃, in space group Pnma, lies 85 meV per atom below the crystal.", "The ground state's bands, in r²SCAN+rVV10, touch or overlap only slightly, and that functional can close a real gap."]}, "run_times": {"this_property": ["Our DFT code, r²SCAN+rVV10 single point with Bader charges (10 atoms, 400 k-points): 13 s on 16 vCPUs (AMD EPYC)."]}}